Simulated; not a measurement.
{"formula": "ScSe2", "space_group": "P-1", "property": "band gap", "method": {"name": "HSE06, without phonons or spin–orbit coupling, but for the values that name the coupling", "program": "our DFT code", "known_error": "In our tests on 150 semiconductors to which it gave 1 to 4 eV, HSE06 missed the measured gap by 0.3 eV on average, and was up to about 1 eV too narrow in ionic ones."}, "notes": ["HSE06's band edges were sought on its k-mesh, at points where the ground state's bands lie at or near their edges, and where its own levels pointed to a narrower gap. So a place that symmetry doesn't fix is usually taken from those bands, and is only rough.", "Coordinates of k are in the reciprocal axes of the conventional cell."], "structure": {"cell": {"a": 3.852, "b": 5.966, "c": 7.122, "alpha": 69.81, "beta": 82.59, "gamma": 81.03}, "sites": [["Sc", "2i", 0.1973, 0.4657, 0.2272], ["Se", "2i", 0.2119, 0.7845, 0.8686], ["Se", "2i", 0.4061, 0.3044, 0.614]], "relaxed_in": "r²SCAN+rVV10", "starting_structure": "a calculated one from the Alexandria database"}, "values": {"band_gap_eV": 1.63, "gap_type": "indirect", "valence_top_at": "zone-boundary point k = (0, 0, 0.5)", "conduction_bottom_at": "zone-boundary point k = (0.5, 0.5, 0)", "least_direct_gap_eV": 2.31, "least_direct_gap_at": "near k = (0.2, −0.2, 0.32)", "band_gap_with_spin_orbit_eV": 1.61}, "ground_state": {"method": "r²SCAN+rVV10", "program": "our DFT code", "energy_above_hull_meV_per_atom": 107, "band_gap_eV": 1.15, "magnetic_order": "none"}, "repeats": [{"of": "relaxation and ground state", "report": ["VASP relaxed ScSe₂ again in r²SCAN+rVV10, from our DFT code's structure but with its own starting spins, with VASP's own PAW files and energies of the elements. Our DFT code's values are in brackets.", "It has space group P-1, with a = 3.854 Å (3.852 Å), b = 5.971 Å (5.966 Å), c = 7.124 Å (7.122 Å), α = 69.81° (69.81°), β = 82.59° (82.59°), γ = 81.06° (81.03°), and no atom shifted by more than 0.001 Å within the cell.", "Formation energy: −1.537 eV per atom (−1.540).", "Volume: 25.25 Å³ per atom (25.21).", "Gap in HSE06: 1.64 eV (1.63).", "Gap in r²SCAN+rVV10: 1.15 eV (1.15).", "For the gap, VASP ran HSE06 on a coarse k-mesh. Its gap is corrected by the change in our DFT code's from that mesh to the ground state's, which is under 0.01 eV."], "run_times": {"this_calculation": ["The learned potential PET-OMat, finite-difference Hessian to precondition DFT's relaxation, 2 runs (6 atoms): 10 to 11 s each on 4 vCPUs (AMD EPYC).", "Our DFT code, HSE06 single point with band energies (6 atoms, 24 k-points, bands at 3 k-points): 13 s on 16 vCPUs (AMD EPYC)."]}}, {"of": "a study of the band edges with spin–orbit coupling", "report": ["VASP calculated the crystal again in r²SCAN with spin–orbit coupling, self-consistently and with no atom moved. VASP's levels were taken at the k-points of our DFT code's edges. The bands without the coupling are our DFT code's.", "Band gap with the coupling: 1.14 eV, indirect, from the zone-boundary point k = (0, 0, 0.5) to the zone-boundary point k = (0.5, 0.5, 0). Here k is in the reciprocal axes of the conventional cell.", "Without the coupling, neither edge is a threefold level that lies clear of the other bands, so no split-off energy is given.", "The crystal has an inversion, which with time reversal keeps every level twofold, so no band's spins are split."]}], "notes_on_the_results": {"notes": ["The gap with spin–orbit coupling is HSE06's, less the 0.02 eV that the coupling takes from the gap in r²SCAN on this structure.", "The remaining notes are on the crystal's structure and ground state.", "Another structure of this formula, one from Alexandria in space group C2/m, lies 53 meV per atom below the crystal."]}, "run_times": {"this_property": ["Our DFT code, HSE06 single point with band energies (6 atoms, 112 k-points, bands at 7 k-points): 24 s on 16 vCPUs (AMD EPYC).", "Our DFT code, r²SCAN single point, 2 runs (6 atoms): 6 s (72 k-points) and 16 s (300 k-points) on 4 vCPUs (AMD EPYC).", "Our DFT code, r²SCAN single point with band energies (6 atoms, 72 k-points, bands at 240 k-points): 9 s on 16 vCPUs (AMD EPYC).", "Our DFT code, r²SCAN single point with band energies, 3 runs (6 atoms, 72 k-points): from 6 s (bands at 30 k-points) to 14 s (bands at 75 k-points) on 4 vCPUs (AMD EPYC), summing to 28 s.", "Our DFT code, r²SCAN+SOC single point with band energies (6 atoms, 72 k-points, with a search for the band edges over many further k-points): 11 s on 16 vCPUs (AMD EPYC).", "Together these used 15 vCPU-minutes.", "Of these, the runs added for a study of the band edges with spin–orbit coupling (methods run: r²SCAN, r²SCAN+SOC) used 8.7 vCPU-minutes.", "A calculation may also rest on runs that weren't added for it."]}}